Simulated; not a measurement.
{"formula": "TlAlTiO4", "space_group": "Imm2", "property": "relaxed structure and formation energy", "method": {"name": "r²SCAN", "program": "our DFT code", "known_error": "On oxides and halides in our tests, it missed measured formation enthalpies by 0.07 eV per atom and volumes by 1% on average. Its competing phases and elements may have used any of our builds. Put on one zero, their energies agreed within 0.13 meV per atom in nine of ten, but about one magnetic run in fifty ended in another state."}, "notes": ["The values with spin–orbit coupling rest on a further run, with no atom moved. All the others leave it out. In our tests on six compounds, our DFT code and VASP differed by 0.01 eV per atom on average in the coupling's effect on the formation energy.", "The hull is built from a list of measured and predicted phases of these elements, in the same method. Most of those were relaxed by a learned potential and then loosely by DFT, which in a few left the potential's cell as it was.", "In our tests the cohesive energies of 22 transition metals missed by 0.4 eV per atom on average, and a compound carries its elements' errors in proportion.", "Without spin–orbit coupling, which lowers free atoms of Tl, Pb, Bi and Po, the cohesive energy is too high.", "A label such as Tl1 counts that element's sites, in the structure's order.", "Our list of phases has no other structure of this formula, so none was compared.", "In a wide-gap oxide of Ti, V, Nb, Ta, Mo or W, the gap in r²SCAN is typically 0 to 15% below the measured edge of absorption, by our tests.", "With spin–orbit coupling a gap in r²SCAN is usually too narrow, so it needn't be nearer the real one than the gap without."], "structure": {"cell": {"a": 5.708, "b": 8.396, "c": 9.946}, "sites": [["Tl", "2a", 0, 0, 0], ["Tl", "2b", 0, 0.5, 0.1586], ["Al", "4d", 0, 0.1939, 0.395], ["Ti", "4d", 0, 0.2845, 0.7393], ["O", "2a", 0, 0, 0.3461], ["O", "2b", 0, 0.5, 0.7422], ["O", "4d", 0, 0.2187, 0.5698], ["O", "8e", 0.2457, 0.2978, 0.3267]], "relaxed_in": "r²SCAN", "before_relaxation": {"source": "a calculated one, made by putting other elements into a structure from the Materials Project or the Crystallography Open Database and relaxing it with the learned potential PET-OMat", "space_group": "Imm2", "cell": {"a": 5.789, "b": 8.645, "c": 10.049}, "sites": [["Tl", "2a", 0, 0, 0], ["Tl", "2b", 0, 0.5, 0.1712], ["Al", "4d", 0, 0.1922, 0.4023], ["Ti", "4d", 0, 0.2888, 0.7455], ["O", "2a", 0, 0, 0.3615], ["O", "2b", 0, 0.5, 0.7483], ["O", "4d", 0, 0.2258, 0.5761], ["O", "8e", 0.2454, 0.2916, 0.332]]}}, "values": {"formation_energy_eV_per_atom": -2.739, "energy_above_hull_meV_per_atom": 49, "cohesive_energy_eV_per_atom": 5.84, "band_gap_eV": 3.58, "gap_is_direct": false, "least_direct_gap_eV": 3.61, "density_g_per_cm3": 4.78, "volume_Å3_per_atom": 17.02, "magnetic_order": "none", "formation_energy_with_spin_orbit_eV_per_atom": -2.713, "band_gap_with_spin_orbit_eV": 3.38, "least_direct_gap_with_spin_orbit_eV": 3.41, "dimensions_of_bonding": 3, "is_polar": true, "nearest_neighbours_Å": {"Al–O": 1.7, "Ti–O": 1.77, "Tl–O": 2.76}, "neighbours": {"Tl1": "4 O at 2.82 Å [TlO₄, all to one side, with angles of 62, 74 and 105°]", "Tl2": "4 O at 2.76 Å [TlO₄, all to one side, with angles of 61, 76 and 106°]", "Al": "4 O (1 at 1.70, 1 at 1.75 and 2 at 1.79 Å) [AlO₄ tetrahedron, angles 104 to 113°]", "Ti": "4 O (1 at 1.77, 1 at 1.81 and 2 at 1.83 Å) [TiO₄ tetrahedron, angles 105 to 112°]", "O1": "2 Al at 1.70 Å (147° apart)", "O2": "2 Ti at 1.81 Å (178° apart)", "O3": "1 Al at 1.75 Å and 1 Ti at 1.77 Å (Al–O–Ti 169°)", "O4": "1 Al at 1.79 Å, 1 Ti at 1.83 Å (Al–O–Ti 128°) and 2 Tl at 2.76 and 2.82 Å"}, "shortest_distances_of_other_pairs_Å": {"Al–Ti": 3.25, "Al–Al": 3.26, "Tl–Al": 3.48, "Tl–Ti": 3.53, "Ti–Ti": 3.62}, "lowest_mixture_of_other_formulas": [{"formula": "Tl2Ti3O7", "space_group": "P2_1/m", "share_of_atoms": 0.429, "formation_energy_eV_per_atom": -2.71, "structure_is_by_analogy": true}, {"formula": "Al2O3", "space_group": "R-3c", "share_of_atoms": 0.357, "formation_energy_eV_per_atom": -3.308, "structure_is_from": "the Materials Project"}, {"formula": "Tl2TiO3", "space_group": "Pnma", "share_of_atoms": 0.214, "formation_energy_eV_per_atom": -2.076, "structure_is_from": "the Materials Project"}], "energy_above_that_mixture_meV_per_atom": 49}, "notes_on_the_results": {"notes": ["DFT reaches this structure both by itself and after a learned potential has taken the relaxation's first steps. No distortion of lower symmetry was looked for, except any that an order of spins or orbitals brings, so the crystal may be unstable against one.", "Through its 4 O, Tl1 shares edges with 2 Tl and 2 Ti, and corners with 4 Al. Through its 4 O, Tl2 shares edges with 2 Tl and 2 Al, and corners with 4 Ti. Through its 4 O, Al shares an edge with 1 Tl, and corners with 2 Tl, 1 Al (Al–O–Al 147°) and 3 Ti. Through its 4 O, Ti shares an edge with 1 Tl, and corners with 2 Tl, 3 Al and 1 Ti (Ti–O–Ti 178°).", "The formation energy is relative to hcp Tl, fcc Al, ω-Ti (lower in r²SCAN than its usual form) and O₂ molecules.", "No moments survive from a start with parallel spins.", "The band gap is indirect, from the zone-boundary point k = (0, 0.5, 0.5) to the zone-boundary point k = (0, 0, 1). The least direct gap lies at the zone-boundary point k = (0, 0, 1). Here k is in the reciprocal axes of the conventional cell."]}, "run_times": {"relaxation_and_ground_state": ["Our DFT code, r²SCAN single point, 3 runs (14 atoms): from 7 s (24 k-points) to 18 s (45 k-points, spin-polarised) on 4 vCPUs (Intel Xeon 6975P-C), summing to 41 s.", "Our DFT code, r²SCAN relaxation, 3 runs (14 atoms): from 18 s (24 k-points, 7 steps) to 46 s (192 k-points, 2 steps) on 4 vCPUs, summing to 85 s.", "Our DFT code, r²SCAN single point with band energies, 2 runs (14 atoms, 45 k-points): 11 s (bands at 10 k-points) and 27 s (bands at 52 k-points) on 4 vCPUs (Intel Xeon).", "Our DFT code, r²SCAN+SOC single point with band energies, 2 runs (14 atoms, 24 k-points): 20 s (bands at 9 k-points) and 44 s (with a search for the band edges over many further k-points) on 4 vCPUs (Intel Xeon 6975P-C).", "Together these used 15 vCPU-minutes."]}}